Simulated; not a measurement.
{"formula": "K2TlBr3", "space_group": "Immm", "property": "lattice thermal conductivity", "of": {"temperature_K": 600}, "method": {"name": "the phonons' Boltzmann equation with three-phonon, four-phonon and isotope scattering, and wave-like tunnelling between branches, on forces from r²SCAN+rVV10", "program": "The DFT code, phono3py 4.13 and FourPhonon 1.3, with our own scripts for the force constants", "known_error": "In our tests near 300 K, some in PBEsol, crystals that were too anharmonic for this method or had imaginary modes came out at 0.3 to 4 times the measured value."}, "notes": ["The crystal is taken as perfectly ordered, and any mixing of its elements on one kind of site, as in a solid solution, would usually lower the conductivity, and greatly if their masses differ widely.", "An element's sites are numbered in the order in which the structure lists them.", "Wavevectors q are in the reciprocal axes of the conventional cell.", "The vibrations are calculated without spin–orbit coupling, which can shift them with such heavy atoms.", "The remaining notes are on the crystal's structure and ground state.", "Without spin–orbit coupling, the gap in r²SCAN+rVV10 of a halide of Tl or Pb is typically about 10% too narrow.", "With spin–orbit coupling a gap in r²SCAN+rVV10 is usually too narrow, so it needn't be nearer the real one than the gap without."], "caution": "Some of these results are doubtful; see the notes after them.", "structure": {"cell": {"a": 4.626, "b": 6.557, "c": 13.975}, "sites": [["K", "4i", 0, 0, 0.3349], ["Tl", "2a", 0, 0, 0], ["Br", "2d", 0.5, 0, 0.5], ["Br", "4j", 0.5, 0, 0.1705]], "relaxed_in": "r²SCAN+rVV10", "starting_structure": "a calculated one from the Alexandria database"}, "values": {"conductivity_W_per_m_K": null}, "ground_state": {"method": "r²SCAN+rVV10", "program": "dft", "energy_above_hull_meV_per_atom": 11, "magnetic_order": "none"}, "notes_on_the_results": {"notes": ["The conductivity isn't settled, since in displacements as large as thermal motion's at 600 K the cubic forces are 49.5% of the harmonic ones, and we trust force constants of the lattice at rest only up to 30%. The fitted force constants give no imaginary phonon.", "Its phonons' widths are on average 17.0% of their frequencies, counting none as over 100%, where we trust this perturbation theory only up to 8%. Without four-phonon scattering, whose calculated rates are unsure once they are so high, the mean width would be 7.4%. The solution itself came to 0.60 W/(m K), as a mean over directions. That and the figures below may be far off, and count as no values. In our tests, crystals that were too anharmonic mostly came out at 0.4 to 0.9 times their measured conductivities, but CuI at 4 times. The force constants were fitted to the forces in 156 randomly displaced supercells, with Born charges found by perturbation theory with r²SCAN.", "By direction, the solution came to 0.48 W/(m K) along a, 0.85 along b and 0.46 along c.", "The heat capacity is 1.17 MJ/(m³ K). In displacements as large as classical thermal motion's, the cubic forces are 50% of the harmonic ones. The strongest bonds set that figure, which says little of a loosely held atom. Over all the modes, most of which carry little heat, the phonons' widths are on average 17.0% of their frequencies, and would be 7.4% without four-phonon scattering. Four-phonon collisions make 29% of the scattering of those that carry the heat.", "Half of the heat is carried by phonons below 27 cm⁻¹, and nine tenths below 62, in a spectrum that reaches 160 and whose widest gap runs from 98 to 111. Half is carried by free paths of over 5.1 nm, in modes that hold 3.1% of the heat capacity. Half is carried by phonons that are faster than 1.5 km/s, and half by those that live longer than 3.1 ps. These medians follow whichever modes still carry the heat, so more scattering can raise them.", "By frequency, in steps of 10 cm⁻¹ from zero, the shares of the heat are 9, 20, 29, 16, 9, 6, 5 and 3%, with 4% above 80. By branch, counted from the lowest at each wavevector, the first 6 carry 34, 22, 14, 10, 5 and 4%, and the other 12 together 10%.", "These are the 8 modes with the largest shares of the heat on this mesh of 2,210 wavevectors, each with its number of equivalent wavevectors, its frequency, speed and lifetime, and their joint share: branch 1 at q = (1/17, 1/13, 1/5), ×8, 7 cm⁻¹, 1.1 km/s, 44 ps, 1.3%; branch 1 at q = (1/17, 0, 0), ×2, 4 cm⁻¹, 0.98 km/s, 170 ps, 1.2%; branch 2 at q = (1/17, 0, 1/5), ×4, 6 cm⁻¹, 1.2 km/s, 61 ps, 1.2%; branch 2 at q = (0, 1/13, 0), ×2, 4 cm⁻¹, 0.92 km/s, 190 ps, 1.1%; branch 1 at q = (0, 1/13, 0), ×2, 4 cm⁻¹, 0.91 km/s, 160 ps, 0.9%; branch 3 at q = (0, 1/13, 1/5), ×4, 15 cm⁻¹, 2.5 km/s, 10 ps, 0.8%; branch 2 at q = (1/17, 1/13, 1/5), ×8, 14 cm⁻¹, 2.8 km/s, 4.2 ps, 0.8%; branch 3 at q = (1/17, 1/13, 0), ×4, 14 cm⁻¹, 2.8 km/s, 7.7 ps, 0.8%. The modes nearest Γ also stand for the longer waves that the mesh misses, so their shares, and those of the lowest frequencies, depend on the mesh. The four-phonon rates are sampled at random, so the lifetime and share of a mode that is scattered mostly that way can be far off.", "It would be 40% higher without four-phonon scattering, the same with one isotope of each element, and 1% lower by relaxation times, which treat every collision as resisting the flow. Tunnelling between modes gives 29% of it, or 0.17 W/(m K), which is left out of the shares of the heat above. Our own correction for the longest sound waves, which phono3py's mesh samples poorly, gives 4% of the conductivity. In grains of 100 nm, whose walls scatter every phonon, it is 0.56 W/(m K), or 93% as much. That includes 0.17 W/(m K) of tunnelling, which was calculated again with the walls' scattering added to the modes' widths. Of the heat in those grains, tunnelling aside, half is carried below 29 cm⁻¹ and nine tenths below 64, and the lowest three branches carry 68%. With tunnelling, the conductivity within such a grain is 0.45 W/(m K) along a, 0.80 along b and 0.42 along c. Tunnelling isn't calculated again for the mean values without four-phonon scattering and with one isotope of each element, but is held at 0.17 W/(m K).", "By the fitted force constants, the lowest optical mode at Γ is 35 cm⁻¹, moving the atoms mostly along b, with 62% of its kinetic energy on Br (38% on Br2 and 24% on Br1), 23% on Tl and 15% on K; and the lowest mode of the waves that double the cell, at the zone-boundary point q = (0, 0, 1), is 19 cm⁻¹, moving the atoms mostly along b, with 62% of its kinetic energy on Tl and 36% on Br (32% on Br1). Under 40 cm⁻¹ the fit can be off by tens of cm⁻¹, and can hide a weak instability. A mode can be low because its atoms are heavy, so these shares needn't show which atom is held most loosely.", "At 600 K its phonons are strongly damped. Heat then also shifts their frequencies, which is left out, and can change the value by a third or more.", "A separate calculation of its harmonic spectrum, by frozen waves, found no imaginary mode at its own wavevectors."]}, "run_times": {"this_property": ["Drawing of randomly displaced supercells: 2 s on 4 vCPUs (AMD EPYC).", "r²SCAN+rVV10 single point, 28 runs: from 10 s (18 atoms, 2×2×2 k-mesh) to 28 s (18 atoms, 12 k-points) on 4 vCPUs (Intel Xeon), summing to 10 min.", "r²SCAN+rVV10 single point, 132 runs: from 5 s (18 atoms, 18 k-points) to 24 s (30 atoms, 12 k-points) on 16 vCPUs, summing to 26 min.", "r²SCAN DFPT permittivity and Born charges with their ground state (6 atoms, 48 k-points, 324-point k-mesh for the density and further k-points of its own for the field's response): 1.7 min on 4 vCPUs (Intel Xeon).", "phono3py and FourPhonon, phonon Boltzmann transport with three-phonon scattering and randomly sampled four-phonon processes, after a fit of force constants to given forces (6 atoms, 2,210 three-phonon q-points): 5.9 min on 16 vCPUs (Intel Xeon).", "Together these used 9.4 vCPU-hours."]}}